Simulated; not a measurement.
{"property": "binding energies and charge levels of a defect pair", "host": "wurtzite GaN", "formula": "GaN", "space_group": "P6_3mc", "defect": "Ge on a site of Ga next to Sc on a site of Ga", "symbol": "Ge_Ga–Sc_Ga", "method": "The defects' values and the gaps are calculated by DFT, and not measured. The main ones are the hybrid HSE06's, with r²SCAN's beside them where those were obtained. The program is the DFT code, a plane-wave PAW code, at 420 eV, with one mean-value k-point in each supercell. In every functional the cell is held at r²SCAN's lattice, and the host's sites and the distances between them are r²SCAN's. At each charge r²SCAN relaxed many starts in the small cell (sites, bonds made or broken, spins and random moves), and the best of those in the main cell. HSE06 then relaxed the best few at the charges that might be stable, with further starts where a carrier might settle on one atom. Charged cells have Kumagai and Oba's correction (Phys. Rev. B 89, 195205), by our own code, with the static permittivity. Band edges are the perfect crystal's in the same functional, a hybrid's from a coarse mesh plus r²SCAN's change to a fine one, and they aren't shifted to the measured gap. As a check of the size, r²SCAN's lowest structures were relaxed again in the large cell. There is no spin–orbit coupling, dispersion term or vibrational energy. Each run's spin is collinear and fixed. Open shells with no net spin were tried only on dangling bonds in a covalent crystal, or where some moments had turned over by themselves. Holes on separate anions were mostly tried only with parallel spins, so their net spin is undecided.", "known_error": "Against 60 measured levels of pairs, most of them in Si and none a deep one in an oxide, this method's HSE06 missed by 0.09 eV on average and by at most 0.42, so close levels or spins may be in the wrong order, and 14 of the 60 came out metastable or at or beyond a band's edge. Against 18 measured binding energies HSE06 missed by 0.21 eV on average and by at most 0.74, nearly always binding too strongly. Other functionals' values weren't checked against measurements. Levels in wide-gap oxides and nitrides are probably less sure, since they move with the share of exact exchange. The large cell moved about 95% of r²SCAN's levels and bindings by 0.09 eV or less, though it tends to move a layered host's further. Searching 61 defects again, with three times the random moves, found a lower state in HSE06 for 5 of them, by 0.2 to 0.5 eV, and at 7 of 183 stable charges.", "definitions": "The two parts are nearest neighbours of their kinds of site, and an interstitial lies beside its partner or on an atom beside it. A binding energy is the separate parts' energy less the pair's, so it's positive where they attract. At a fixed charge the parts share it in the cheapest way that their counted states allow, which may leave a hole (h⁺) or an electron (e⁻) to the crystal. At a given Fermi level each has its own stable charge, and electrons come and go at that level. A neutral defect is the lowest of its neutral state and its charged ones with their carriers given to the crystal, at the band's edge or self-trapped. Each charge has the lowest sites, shape and spin that were found for it, so a level may join states on unlike sites. Levels are thermodynamic. Stable charges, structures and unlabelled values are HSE06's. A level at or just beyond an edge is of a localised state, and may lie inside the real gap, above all where HSE06's is too narrow. Another functional's values are for the same charges, from its own valence band, and may lie outside its own gap. They're left out where no such state was obtained in it, or its lowest isn't counted. A state isn't counted if a carrier has over 30% of its weight spread on the far half of the atoms, so shallow, hydrogen-like levels are missing, and such a donor or acceptor shows as charged across the gap. Nor is one in which the host breaks down at an extreme charge, by joining its anions with more holes than the parts bring or by further atoms leaving their sites, though most that have a milder charge's shape do count, as do most pairs with v_O at +2. Such states weren't searched in full. A state's energy is its cell's less the perfect cell's, with its electrons exchanged at the valence band's top and no reservoir for its atoms. Its nearest atoms are in Å from its middle. An atom's moment is the spin in its share of the cell, which can be a neighbour's dangling bond's. A small v is a vacancy.", "notes_with_values_in_HSE06_unless_they_name_another_method": [], "band_gap_eV": {"HSE06": 3.2, "r2SCAN": 2.35}, "binding_energies": {"at_fixed_charge": [{"reaction": "Ge_Ga(+1) + Sc_Ga(0) → Ge_Ga–Sc_Ga(+1)", "binding_eV": {"HSE06": 0.03, "r2SCAN": 0.03, "r2SCAN_in_the_large_cell": 0.03}}], "by_fermi_level_in_HSE06": [{"fermi_level": "the valence band's top", "reaction": "Ge_Ga(+1) + Sc_Ga(0) → Ge_Ga–Sc_Ga(+1)", "binding_eV": {"HSE06": 0.03}}, {"fermi_level": "mid-gap", "reaction": "Ge_Ga(+1) + Sc_Ga(0) → Ge_Ga–Sc_Ga(+1)", "binding_eV": {"HSE06": 0.03}}, {"fermi_level": "the conduction band's bottom", "reaction": "Ge_Ga(+1) + Sc_Ga(0) → Ge_Ga–Sc_Ga(+1)", "binding_eV": {"HSE06": 0.03}}], "between_neutral_defects_in_HSE06": {"binding_eV": {"HSE06": 0.03}, "with_their_carriers_in_the_crystal": ["Ge_Ga–Sc_Ga(+1)", "Ge_Ga(+1)"]}, "further_apart_in_r2SCAN": {"charge": 1, "about": "Some pairings beyond nearest neighbours, on the nearest pair's kinds of site, each relaxed once at its spin, with no search. A negative energy means that it's bound more strongly.", "pairings": [{"sites_apart_Å": 4.5, "energy_above_the_nearest_pair_eV": {"r2SCAN": 0.02}}, {"sites_apart_Å": 4.5, "energy_above_the_nearest_pair_eV": {"r2SCAN": 0.03}}]}}, "stable_charges_in_HSE06": [1], "charge_transition_levels": [], "parts_alone": {"Ge_Ga": {"stable_charges_in_HSE06": [1], "charge_transition_levels": []}, "Sc_Ga": {"stable_charges_in_HSE06": [0], "charge_transition_levels": []}}, "states": [{"method": "HSE06", "charge": 1, "stable_for_fermi_levels_eV": [0.0, 3.2], "net_spin_μB": 0, "structure": "One Ge lies on a 4-fold site of Ga, with 4 N at 1.85 to 1.89 Å. One Sc lies on a 4-fold site of Ga, with 4 N at 2.04 to 2.10 Å. Those two atoms are 3.24 Å apart.", "energy_eV": {"HSE06": 1131.876}, "of_which_Kumagai_Oba_correction_eV": 0.217, "nearest_atoms": ["Ge -0.82 -1.40 0.02", "Sc 0.82 1.40 -0.02", "N -0.89 0.34 -0.62", "N -2.34 -2.29 -0.59", "N 0.74 -2.26 -0.59", "N -0.79 -1.38 1.91", "N 0.81 3.34 -0.65", "N 2.49 0.42 -0.64", "N 0.81 1.39 2.04"]}], "search": {"charges_tried": [-1, 0, 1, 2, 3], "r2SCAN_relaxations_in_the_small_cell": 252, "r2SCAN_relaxations_in_the_main_cell": 10, "HSE06_relaxations": 1}, "host_crystal": {"lattice": "relaxed in r²SCAN", "primitive_cell_Å": ["3.1830 0.0000 0.0000", "-1.5915 2.7566 0.0000", "0.0000 0.0000 5.1833"], "atoms_Å": ["Ga 0.0000 1.8377 0.0001", "Ga 1.5915 0.9189 2.5917", "N 0.0000 1.8377 1.9530", "N 1.5915 0.9189 4.5447"], "static_permittivity_in_r2SCAN_xx_yy_zz": [9.6, 9.6, 10.6], "supercells": {"small": {"atoms": 72, "nearest_image_Å": 9.9}, "main": {"atoms": 156, "nearest_image_Å": 12.6, "matrix": [[3, -1, 1], [-2, -3, 2], [1, -2, -2]], "k_point": [0.23, 0.27, 0.25]}, "large": {"atoms": 312, "nearest_image_Å": 16.4}}}, "run_times": ["search of many r²SCAN relaxations, four at a time, in the small cell, 8 runs (72 atoms): 591 to 1,203 s each on 16 vCPUs (AMD EPYC).", "r²SCAN relaxation, in the main cell, 15 runs: 49 to 213 s each on 8 vCPUs (AMD EPYC, Intel Xeon).", "HSE06 band edges, in the primitive cell (4 atoms): 11 s on 32 vCPUs (AMD EPYC).", "r²SCAN band edges, in the primitive cell, 2 runs (4 atoms): 6 to 9 s each on 32 vCPUs (AMD EPYC).", "HSE06 relaxation, in the main cell, 2 runs: 6 s each on one H100.", "r²SCAN relaxation, in the large cell: 58 s on 32 vCPUs (AMD EPYC).", "r²SCAN relaxation, in the large cell: 6 s on one H100."]}